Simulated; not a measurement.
{"formula": "La2Pd4PtSn3", "space_group": "P-4m2", "property": "plasma frequency and Fermi velocity", "method": {"name": "r²SCAN", "program": "The DFT code and BoltzTraP2 26.3.1", "known_error": "In our tests on 28 metals, its plasma frequencies missed the measured ones by 13% in the median and were mostly too high, most of all in the magnets Fe and FeSn, at 1.7 and 2.6 times the measured."}, "notes": ["BoltzTraP2 interpolated the bands from 594 irreducible k-points. The sums over the Fermi surface are at 300 K, without spin–orbit coupling. The plasma frequency is Drude's, unscreened. All electrons are taken to have one mean free path λ, which isn't calculated. Correlations that make electrons heavier are left out."], "values": {"plasma_frequency_eV": 4.51, "rms_fermi_velocity_1e5_m_per_s": 5.5, "resistivity_times_mean_free_path_1e-16_ohm_m2": 14.1, "lowest_plasma_frequency_eV": 2.42, "highest_plasma_frequency_eV": 5.25, "resistivity_times_mean_free_path_along_best_axis_1e-16_ohm_m2": 10.4, "resistivity_times_mean_free_path_along_worst_axis_1e-16_ohm_m2": 49.4}, "structure": {"cell": {"a": 4.38, "c": 11.431}, "sites": [["La", "2g", 0, 0.5, 0.2704], ["Pd", "1a", 0, 0, 0], ["Pd", "1b", 0.5, 0.5, 0], ["Pd", "2g", 0, 0.5, 0.6442], ["Pt", "1c", 0.5, 0.5, 0.5], ["Sn", "1d", 0, 0, 0.5], ["Sn", "2g", 0, 0.5, 0.8718]], "relaxed_in": "r²SCAN", "starting_structure": "a calculated one from the Alexandria database"}, "ground_state": {"method": "r²SCAN", "program": "dft", "energy_above_hull_meV_per_atom": 80, "magnetic_order": "none"}, "notes_on_the_results": {"notes": ["The plasma frequency is 5.25 eV in the ab plane and 2.42 along c, with a root mean square of 4.51. On their own k-mesh, these sums have 0.56 states per eV and atom at the Fermi level.", "The resistivity times λ is 10.4 × 10⁻¹⁶ Ω m² in the ab plane and 49.4 along c, with a harmonic mean of 14.1."]}, "run_times": {"this_property": ["r²SCAN single point with band energies (10 atoms, 196 k-points, bands at 45 k-points): 52 s on 4 vCPUs (Intel Xeon).", "r²SCAN single point with band energies, 6 runs (10 atoms, 196 k-points): from 10 s (bands at 105 k-points) to 41 s (bands at 320 k-points) on 16 vCPUs, summing to 2.6 min.", "BoltzTraP2, band interpolation and Boltzmann transport, 4 runs (10 atoms, 9 bands): from 6 s (45 irreducible k-points) to 10 s (594 irreducible k-points) on 4 vCPUs (AMD EPYC), summing to 28 s.", "Together these used 47 vCPU-minutes."]}}